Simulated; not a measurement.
{"step": "AlH(CH3)2Br* → AlH(CH3)Br* + CH3*", "face": "Al₃Sc(111)", "about": "Part of a network of reactions for the thermal atomic layer deposition of Al3Sc on itself. The slab was cut from the crystal at rev-vdW-DF2's lattice (a = 4.094 Å), and is 7.3 Å thick, with its lowest 50% of atoms held and Al and Sc outermost. In rev-vdW-DF2 it had the lowest surface energy of 9 endings of 5 low-index faces that aren't polar, each in its smallest cell, at chemical potentials midway between those of the film's equilibria with its two neighbouring solids. In rev-vdW-DF2's tests of this slab with Cl, CO and an adatom, a finer k-mesh than the energies' moved an energy of adsorption by up to 0.03 eV (2.3%), a wider cell (where the site was the same) by 0.04 eV (2.8%), and more held layers by 0.11 eV (7.6%), where the percentages are of those energies' mean size.", "method": "Plane-wave PAW DFT in our DFT code. rev-vdW-DF2 made the structures and vibrations, from starts that learned potentials proposed, and r²SCAN+rVV10, optB88-vdW and RPBE are single points on those structures. optB88-vdW is close kin to rev-vdW-DF2, so their agreement shows little, and RPBE has no dispersion, so it binds large fragments too weakly. A star marks what is adsorbed. Each fragment is alone in its cell on a clean face, where a film that grows is crowded and rough. Energies are electronic, with no zero-point energy unless they say so. The slab is Al48Sc16, with its lowest 32 atoms held, in a cell of 1.16 nm² by 25 Å, with a dipole correction. Its k-mesh is 2×2 shifted for structures and 3×3 shifted for energies, which are extrapolated from a Gaussian smearing of 0.2 eV. Each energy had a search for lower electronic states. rev-vdW-DF2's also tested for a magnet, and the other methods have spin only where it found one. Wavenumbers are with the slab held still, so by the reduced mass the stretch of a bond to one of its atoms is too low, by up to about half where that atom is much the lighter. Reactants and products are each at their lowest found, and apart, from runs that aren't among those timed here. Atoms count as bonded within 1.22 times the sum of their covalent radii plus 0.1 Å, and hollows of different stacking aren't told apart.", "search": "The learned potential PET-MAD began 36 scans and 80 guesses with the bonds half made, and refined the lowest. Another learned potential climbed from 32 copies of the lowest tops. DFT tried 2 of the lowest paths, and a lower one may exist. Moves between sites and conformers are taken to be faster than the step. One calculator jumped between all these structures, which is the likely cause of any warning on its trajectory's energy.", "known_errors": ["Against 15 barriers of small molecules on Ru, Rh, Ir and NiAl, derived from measurements (three are those of functionals that match molecular beams, one of them RPBE), the mean absolute error was 0.41 eV (46% of the mean size) in rev-vdW-DF2, 0.50 (55%) in r²SCAN+rVV10, 0.35 (39%) in optB88-vdW and 0.16 (18%) in RPBE. On average rev-vdW-DF2 put the 7 from the gas 0.56 eV (77%) too low, the 5 splittings on the surface 0.29 eV (31%) too low and the 3 recombinations 0.28 eV (22%) too high. In rev-vdW-DF2, 29 differences between them of over 0.2 eV (0.87 on average) were 58% off, and 86% had the right sign. So rev-vdW-DF2 missed our pass mark (0.2 eV and 25%, with differences under 50% off and 85% right in sign). RPBE met it. Trends between faces are barely tested. No measured case had a halogen, a precursor or a large ligand, or was on Mo or a silicide.", "In all 26 whole reactions that were checked against tabulated enthalpies (of metal halides, carbonyls and RuO₄), all four methods put the way from the gaseous precursor to the film too far uphill, by a mean 1.6 to 1.9 eV a molecule (47% to 57% of the mean size). Their spread doesn't show this error, and how it's shared among the steps is unknown.", "A random 162 steps were searched again on PET-MAD alone, about three times as hard and from another seed. In rev-vdW-DF2 its top was over 0.1 eV lower (about 14% of a typical barrier) in 24, and that much higher in 11. Only 10 of the lower ones were converged saddles that lead to the products, and those were at most 0.5 eV lower.", "As a test of the program alone, VASP made r²SCAN+rVV10 single points on the same structures for 1099 steps of smaller fragments without spin. Its barriers differed from our DFT code's by a mean 0.004 eV (0.6% of their mean size), and by at most 0.03."], "outcome": "On the lowest proposed path DFT couldn't converge this step's saddle, so the barrier is only an estimate, which may be too high or too low. The top is no stationary point: DFT relaxed it with its reacting coordinates held where PET-MAD's path was highest, and with springs on any other bond within the adsorbate that was about to part. ", "reaction_energy_eV": {"rev-vdW-DF2": -0.02, "r²SCAN+rVV10": -0.08, "optB88-vdW": 0.07, "RPBE": 0.08, "range": "0.16 eV, of values near zero (0.15 eV without RPBE)", "signs": "differ"}, "in_rev-vdW-DF2": {"apart": {"AlH(CH3)2Br*": "Al to 1 Sc; Br to 1 Sc; H to 1 Al and 1 Sc", "AlH(CH3)Br*": "Al to 2 Al and 1 Sc; Br to 1 Sc; H to 1 Al and 1 Sc", "CH3*": "C to 1 Al and 1 Sc; H to 1 Sc"}, "at_the_top": {"bonds_to_the_slab_Å": {"Al1–Al(s)": [2.7, 2.71], "Al1–Sc(s)": [2.89], "Br2–Sc(s)": [2.93], "C3–Al(s)": [2.23], "H11–Al(s)": [1.78], "H11–Sc(s)": [1.94]}, "own_bonds_Å": {"Al1–Br2": 2.43, "Al1–C3": 2.38, "Al1–C7": 1.97, "Al1–H11": 1.9}, "bader_charge_e": -1.45, "bader_charges_e": {"Al1": 1.7, "Br2": -0.75, "C3": -0.78, "C7": -0.69}, "work_function_eV": {"clean": 4.43, "with_it": 4.41}, "d_band_centre_of_the_bonded_atoms_when_clean_eV": 1.95, "largest_move_of_a_slab_atom_Å": 0.19, "wavenumbers_cm-1": "201i 32 47 85 90 113 138 145 173 186 229 285 332 462 519 599 619 650 674 1077 1168 1184 1356 1389 1396 1403 1427 2857 2886 2922 2995 3001 3005", "structure_Å": "Al1 0.00 0.00 2.15; Br2 -0.15 2.34 2.77; C3 -1.92 -1.39 2.30; H4 -1.36 -1.37 3.26; H5 -2.13 -2.47 2.21; H6 -2.87 -0.86 2.51; C7 1.13 -0.81 3.55; H8 1.23 -1.89 3.41; H9 0.75 -0.62 4.56; H10 2.14 -0.36 3.49; H11 -1.36 0.73 1.03; Sc(s) -0.21 1.80 -0.10; Al(s) -1.66 -0.80 0.17; Al(s) 1.34 -0.69 -0.10"}}, "notes": ["Past the top further bonds part, to give AlH(CH3)* + CH3* + Br*, so the path doesn't end at the equation's products, and any backward rate follows only from detailed balance."], "run_times": ["a search for a fragment's poses with the learned potential PET-MAD (75 atoms): 687 s on 16 vCPUs (AMD EPYC).", "a search for a step's saddles with the learned potential PET-MAD (75 atoms): 2,602 s on 16 vCPUs (AMD EPYC).", "rev-vdW-DF2 search for a saddle and its ends in our DFT code, with the learned potential PET-MAD choosing the steps, 2 runs (75 atoms): 410 to 3,960 s each on 16 vCPUs (AMD EPYC).", "rev-vdW-DF2 relaxation of a slab in our DFT code (64 atoms): 17 s on 16 vCPUs (AMD EPYC).", "rev-vdW-DF2 single point on a slab in our DFT code, with a search for lower electronic states, 3 runs (64 to 75 atoms): 14 to 328 s each on 16 vCPUs (AMD EPYC, Intel Xeon).", "r²SCAN+rVV10 single point on a slab in our DFT code, with a search for lower electronic states, 2 runs (64 to 75 atoms): 59 to 78 s each on 16 vCPUs (AMD EPYC).", "optB88-vdW single point on a slab in our DFT code, with a search for lower electronic states, 2 runs (64 to 75 atoms): 23 to 34 s each on 16 vCPUs (AMD EPYC).", "RPBE single point on a slab in our DFT code, with a search for lower electronic states, 2 runs (64 to 75 atoms): 12 to 29 s each on 16 vCPUs (AMD EPYC, Intel Xeon).", "searches for saddles and their ends with a learned potential, and not DFT (75 atoms): 26 s on one shared H100.", "rev-vdW-DF2 force constants of an adsorbate by finite differences in our DFT code, 2 runs (75 atoms): 280 to 297 s each on 16 vCPUs (AMD EPYC)."]}